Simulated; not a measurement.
{"step": "Ti(CH3)Cl3* → Ti(CH2)Cl3* + H*", "covered_by": "H*, 12 in the cell, or 8.8 a nm²", "face": "γ-TiAl(110)", "about": "Part of a network of reactions for the thermal atomic layer deposition of TiAl on itself. The slab was cut from the crystal at rev-vdW-DF2's lattice (a = 2.808, c = 4.064 Å), and is 8.4 Å thick, with its lowest 57% of atoms held and Al outermost. Its indices are those of the usual four-atom cell, whose a is √2 times that one. In rev-vdW-DF2 it had the lowest surface energy, by only 1 to 3%, of 8 endings of 5 low-index faces that aren't polar, each in its smallest cell, at chemical potentials midway between those of the film's equilibria with its two neighbouring solids. In rev-vdW-DF2's tests of this slab with Cl, CO and an adatom, a finer k-mesh than the energies' moved an energy of adsorption by up to 0.02 eV (1.3%), a wider cell (where the site was the same) by 0.02 eV (1.4%), and more held layers by 0.09 eV (6.0%), where the percentages are of those energies' mean size. The film is taken to be this form of the crystal, though it may grow in another, or be amorphous. The clean slab has no moment in rev-vdW-DF2, but r²SCAN+rVV10 has a magnetic state that is 5 meV an atom lower, which isn't used.", "method": "Plane-wave PAW DFT in our DFT code. rev-vdW-DF2 made the structures and vibrations, from starts that learned potentials proposed, and r²SCAN+rVV10, optB88-vdW and RPBE are single points on those structures. optB88-vdW is close kin to rev-vdW-DF2, so their agreement shows little. RPBE has no dispersion, so it binds large fragments too weakly, to the slab and to each other. A star marks what is adsorbed. Energies are electronic, with no zero-point energy unless they say so. PET-MAD ran with D3 dispersion. The slab is Al48Ti36, with its lowest 48 atoms held, in a cell of 1.37 nm² by 25 Å, with a dipole correction. Its k-mesh is 2×2 shifted for structures and 3×3 for energies, which are extrapolated from a Gaussian smearing of 0.2 eV. Each energy had a search for lower electronic states. rev-vdW-DF2's also tested for a magnet, and the other methods have spin only where it found one. In a bond or a structure the slab's atoms are marked (s) and the layer's (l), and z is from the slab's highest atom under the layer alone. Atoms count as bonded within 1.22 times the sum of their covalent radii plus 0.1 Å, and hollows of different stacking aren't told apart. Wavenumbers are with the slab held still, so by the reduced mass the stretch of a bond to one of its atoms is too low, by up to about half where that atom is much the lighter. The layer is held still too, so the stretch of a heavy atom's bond to one of its light atoms can be several times too low. The layer's copies are spectators, and whatever the equation names is added to them. Every structure has that same count, which stay whole on the slab but are arranged anew, and its energy is taken against the layer alone, as its own search arranged it, which needn't be the lowest way. What is added can squeeze the spectators into the rest of a small cell, which can cost more than on a wide face at this coverage. Only a metal atom that is added, bare or in a complex, may bond to spectators, and not if one of its ligands is their like. Any other bond to one counts as another species, and so as another step. Whether such a layer would form, or last at a process's temperature, isn't tested here. Each reactant and product is at its lowest found, in a cell of its own with the whole layer. But Ti(CH3)Cl3* was sought by landing the free molecule, so a lower form may lie behind a barrier. A path may pass through such a form, and the values still count from the given one.", "the_layer_alone_in_rev-vdW-DF2": {"copies_by_their_bonds": {"H to 1 Al and 2 Ti": 12}}, "search": "The learned potential PET-MAD began 18 scans and 40 guesses with the bonds half made, tried tops in 64 further arrangements of the spectators, and refined the lowest. DFT tried 3 of its lowest paths, and a lower one may exist. Moves between sites, of the spectators too, are taken to be faster than the step.", "known_errors": ["Against 15 barriers of small molecules on Ru, Rh, Ir and NiAl, derived from measurements (three are those of functionals that match molecular beams, one of them RPBE), the mean absolute error was 0.41 eV (46% of the mean size) in rev-vdW-DF2, 0.50 (55%) in r²SCAN+rVV10, 0.35 (39%) in optB88-vdW and 0.16 (18%) in RPBE. On average rev-vdW-DF2 put the 7 from the gas 0.56 eV (77%) too low, the 5 splittings on the surface 0.29 eV (31%) too low and the 3 recombinations 0.28 eV (22%) too high. In rev-vdW-DF2, 29 differences between them of over 0.2 eV (0.87 on average) were 58% off, and 86% had the right sign. So rev-vdW-DF2 missed our pass mark (0.2 eV and 25%, with differences under 50% off and 85% right in sign). RPBE met it. Trends between faces are barely tested. No measured case had a halogen, a precursor or a large ligand, or was on Mo or a silicide.", "In all 26 whole reactions that were checked against tabulated enthalpies (of metal halides, carbonyls and RuO₄), all four methods put the way from the gaseous precursor to the film too far uphill, by a mean 1.6 to 1.9 eV a molecule (47% to 57% of the mean size). Their spread doesn't show this error, and how it's shared among the steps is unknown.", "That check is of clean faces. Among spectators only two values were checked, water's binding among O on Ru and CO's barrier to burning among O on Rh (with 0.44 of a layer, against the measured 0.5), and the mean absolute error was 0.18 eV (20% of the mean size) in rev-vdW-DF2, 0.33 (37%) in r²SCAN+rVV10, 0.18 (21%) in optB88-vdW and 0.27 (30%) in RPBE. These are too few for a pass.", "A lower arrangement may exist. A fragment that is no step's reactant has seldom had such a start.", "Of 161 random states and tops on covered faces, a search twice as long from another seed found one lower by over 0.1 eV for 29 (18%), by 1.12 eV at most, and only a higher one for 25. It found one for 1 of the 2 that had none.", "In 14 random cases with no spin in the narrower cells, VASP's r²SCAN+rVV10 gave the saddles' heights over their two ends within 0.008 eV of this program's on average (1.0% of their mean size), and 0.04 eV at worst."], "outcome": "The top is a saddle that was converged on DFT's forces, with a negative curvature along its mode. DFT relaxations from its two sides gave the structures before and after it. Those could stop at 0.05 eV/Å, so either may be a shelf and no true minimum.", "top_above_the_reactants_eV": {"covered": {"rev-vdW-DF2": 1.29, "r²SCAN+rVV10": 1.35, "optB88-vdW": 1.28, "RPBE": 1.32, "range": "0.07 eV, 5% of their mean size (0.07 eV without RPBE)"}, "clean": {"rev-vdW-DF2": 1.41, "r²SCAN+rVV10": 1.47, "optB88-vdW": 1.42, "RPBE": 1.46}}, "top_above_the_free_molecule_eV": {"covered": {"rev-vdW-DF2": -1.13, "r²SCAN+rVV10": -1.19, "optB88-vdW": -1.27, "RPBE": -0.04, "range": "1.23 eV, 136% of their mean size (0.14 eV without RPBE)", "signs": "agree"}, "clean": {"rev-vdW-DF2": -0.95, "r²SCAN+rVV10": -1.04, "optB88-vdW": -0.97, "RPBE": 0.33}}, "rise_of_the_top_from_the_clean_face_eV": {"rev-vdW-DF2": -0.19, "r²SCAN+rVV10": -0.15, "optB88-vdW": -0.3, "RPBE": -0.37, "range": "0.22 eV, 87% of their mean size (0.15 eV without RPBE)", "signs": "agree"}, "entrance": "PET-MAD pressed the molecule through the layer onto the slab and lifted it off in several ways, and DFT relaxed only the highest point of the lowest one or two, with the height of its centre held and springs that keep its bonds from stretching far, which can raise it. A point whose layer then moved by over 0.8 Å is passed over, so the easiest way in may be lower. It lay 3.3 Å from the slab, and at -0.34 eV against the free molecule in rev-vdW-DF2. So no clear barrier over the gas was seen, but the potential may hide one further in.", "rates": {"about": "By transition-state theory, at kT/h over the highest in free energy of the top and the two sides, with no tunnelling, diffusion or count of equivalent paths. Where two fragments meet, a constant is per site, and is to be multiplied by both coverages. The adsorbate's atoms vibrate harmonically on a rigid slab, with imaginary modes and those under 50 cm⁻¹ raised to that, which understates the entropy of what is loosely bound. They leave out the layer's own vibrations and the entropy of its arrangements. The products apart have no energy here, so no rise to them is counted.", "°C": [200, 300, 400], "forward": {"rev-vdW-DF2_zero_point_change_to_the_top_eV": -0.18, "rev-vdW-DF2_prefactor_over_the_top_at_300_°C_per_s": "5.7e+12", "log10_rate_constant_per_s": {"rev-vdW-DF2": [0.9, 3.0, 4.5], "r²SCAN+rVV10": [0.2, 2.5, 4.1], "optB88-vdW": [1.0, 3.1, 4.6], "RPBE": [0.6, 2.8, 4.3], "range": [0.8, 0.6, 0.5], "range_without_RPBE": [0.8, 0.6, 0.5]}}, "from_the_gas": {"about": "Of an ideal gas that is trapped at every collision, and then either leaves or takes this step, on 15 sites a nm². It assumes a free way to where the path begins, which may be a ready hole in the layer, so the real chance may be orders of magnitude lower.", "collisions_per_site_and_s_at_10_Pa": [6200.0, 5600.0, 5200.0], "log10_chance_per_collision_if_the_way_in_is_free": {"rev-vdW-DF2": [0.0, 0.0, 0.0], "r²SCAN+rVV10": [0.0, 0.0, 0.0], "optB88-vdW": [0.0, 0.0, 0.0], "RPBE": [-4.5, -4.7, -4.8], "range": [4.5, 4.7, 4.8], "range_without_RPBE": [0.0, 0.0, 0.0]}}}, "in_rev-vdW-DF2": {"apart": {"Ti(CH3)Cl3*": "Ti to 4 Al and 1 Ti; C to 1 Al; Cl to 1 Al (×3)", "H*": "H to 1 Al and 2 Ti"}, "along_the_path": {"before": {"eV_against_the_top_on_the_structures_mesh": -1.26, "parting_C2–H5_Å": 1.1, "bonded": "Ti to 4 Al and 1 Ti; C to 1 Al; Cl to 1 Al (×3)"}, "top": {"eV_against_the_top_on_the_structures_mesh": 0.0, "parting_C2–H5_Å": 1.69, "bonded": "Ti to 4 Al and 1 Ti; C to 1 Al; H to 2 Al; Cl to 1 Al (×3)"}, "after": {"eV_against_the_top_on_the_structures_mesh": -0.69, "parting_C2–H5_Å": 3.05, "bonded": "Ti to 4 Al and 1 Ti; C to 1 Al; H to 1 Al; Cl to 1 Al (×3)"}}, "at_the_top": {"bonds_to_the_slab_Å": {"Ti1–Al(s)": [2.71, 2.9, 3.03, 3.12], "Ti1–Ti(s)": [2.89], "C2–Al(s)": [2.11], "H5–Al(s)": [1.83, 1.89], "Cl6–Al(s)": [2.34], "Cl7–Al(s)": [2.34], "Cl8–Al(s)": [2.32]}, "own_bonds_Å": {"Ti1–C2": 2.08, "C2–H3": 1.1, "C2–H4": 1.1, "Ti1–Cl6": 2.43, "Ti1–Cl7": 2.46, "Ti1–Cl8": 2.54}, "bader_charge_e": -2.37, "bader_charges_e": {"Ti1": 1.36, "C2": -0.89, "H3": 0.04, "H4": 0.05, "H5": -0.62, "Cl6": -0.75, "Cl7": -0.77, "Cl8": -0.78}, "work_function_eV": {"the_layer_alone": 3.82, "with_it": 4.46}, "wavenumbers_cm-1": "1060i 64 83 88 138 147 159 178 182 197 218 240 283 301 380 477 523 562 824 884 1123 1286 2966 3046", "to_the_nearest_spectators_Å": ["Ti1–H(l) 2.41", "H5–H(l) 2.52", "H5–H(l) 2.70"], "structure_Å": "Ti1 0.00 0.00 1.79; C2 1.40 1.46 2.28; H3 2.29 1.24 2.88; H4 0.81 2.28 2.74; H5 1.97 2.76 1.36; Cl6 1.67 -1.63 2.44; Cl7 -1.82 1.51 2.48; Cl8 -1.73 -1.73 2.47; Ti(s) -0.11 -0.17 -1.09; Al(s) 1.90 -1.65 0.11; Al(s) -2.13 -1.62 0.19; Al(s) 1.74 1.34 0.21; Al(s) -1.97 1.37 0.16; Al(s) 1.94 4.13 0.06; H(l) -0.20 -1.66 0.05; H(l) 3.55 1.28 0.06; H(l) 3.88 4.08 -0.02"}}, "notes_on_the_results": {"doubts": ["Ti(CH3)Cl3* has a moment, but r²SCAN+rVV10 would make the whole slab a magnet. So that method ran without spin, and its energy includes rev-vdW-DF2's change with spin, of -0.02 eV."]}, "run_times": ["a search for a fragment's layers with the learned potential PET-MAD (116 atoms): 2,488 s on 16 vCPUs (AMD EPYC).", "anneals by molecular dynamics, and relaxations with a learned potential, and not DFT (96 atoms): 141 s on one shared H100.", "relaxations with a learned potential, and not DFT (96 atoms): 1 s on one shared H100.", "rev-vdW-DF2 relaxation of a slab in our DFT code, 5 runs (96 atoms): 57 to 87 s each on 16 vCPUs (AMD EPYC, Intel Xeon).", "rev-vdW-DF2 single point on a slab in our DFT code, with a search for lower electronic states, 4 runs (96 to 104 atoms): 23 to 486 s each on 16 vCPUs (AMD EPYC, Intel Xeon).", "a search for a fragment's poses with the learned potential PET-MAD (92 atoms): 930 s on 16 vCPUs (AMD EPYC).", "a search for a step's saddles with the learned potential PET-MAD, 2 runs (92 to 104 atoms): 699 to 965 s each on 16 vCPUs (AMD EPYC, Intel Xeon).", "a search for a fragment's poses among spectators with the learned potential PET-MAD (104 atoms): 448 s on 16 vCPUs (AMD EPYC).", "rev-vdW-DF2 search for a saddle and its ends in our DFT code, with the learned potential PET-MAD choosing the steps (104 atoms): 1,123 s on 16 vCPUs (AMD EPYC).", "r²SCAN+rVV10 single point on a slab in our DFT code, with a search for lower electronic states, 2 runs (96 to 104 atoms): 142 to 549 s each on 16 vCPUs (AMD EPYC, Intel Xeon).", "optB88-vdW single point on a slab in our DFT code, with a search for lower electronic states, 2 runs (96 to 104 atoms): 64 to 120 s each on 16 vCPUs (Intel Xeon).", "RPBE single point on a slab in our DFT code, with a search for lower electronic states, 2 runs (96 to 104 atoms): 41 to 83 s each on 16 vCPUs (AMD EPYC).", "rev-vdW-DF2 force constants of an adsorbate by finite differences in our DFT code, 2 runs (104 atoms): 347 to 480 s each on 16 vCPUs (AMD EPYC, Intel Xeon)."]}